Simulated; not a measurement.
{"property": "capture of carriers at a defect's level", "host": "rutile SnO₂", "formula": "SnO2", "space_group": "P4_2/mnm", "defect": "C on a site of O", "symbol": "C_O", "level": "(+5/+4)", "method": "Every value is calculated by DFT, and not measured, in our plane-wave PAW DFT code. Each is under its method's name: the screened hybrid HSE06; DD-r²SCAN, which is r²SCAN with a share of 1/ε∞ = 0.243 of unscreened exact exchange; the middle-range hybrid HISS; or plain r²SCAN, whose gap is too narrow. The cell has 120 sites, on r²SCAN's lattice, with one mean-value k-point and smooth cutoffs centred on 510 eV (HSE06 and HISS) and 540 eV (DD-r²SCAN and r²SCAN). Each charge's start came from a search of many sites, shapes and spins in r²SCAN and HSE06, on an earlier build. HSE06 relaxed those starts. To find two states that a downhill path joins, one charge's structure is then given the other charge and relaxed. Each method relaxed both states at those spins, and followed each along the line through the minima, with closed shells kept unpolarised. Lower electronic states were searched for at both minima's structures, and not at the other points. The points take a looser SCF tolerance than the default, which moved a test's energy by under 0.2 meV. Where the carrier leaves its orbital on the defect, the difference of the two curves is extended as a straight line. Levels have Kumagai and Oba's correction (Phys. Rev. B 89, 195205), and count from that method's own band edges. The ions beyond the cell are added, as a second vibration that a point charge displaces, to the relaxation energies, Huang–Rhys factors, light, barriers and cross-sections. Cross-sections follow Alkauskas, Yan and Van de Walle (Phys. Rev. B 90, 075202), on each method's anharmonic curves. All take HSE06's electron–phonon coupling with the bands within 26 meV of the edge, uncorrected for the cell's charge, and a point charge's Sommerfeld factor at HSE06's harmonic mean mass. That analysis is by our own code. There is no spin–orbit coupling, dispersion term, vibrational entropy or narrowing of the gap by vibrations.", "lab_check": {"result": "This kind missed most of the marks that were set before it was compared with measurements. Only its levels passed. The figures are HSE06's, mostly for Si, Ge and GaN, and no gate oxide or silicon nitride was checked.", "levels": "Passed in HSE06 and DD-r²SCAN, and missed in the other two. 55 of 57 were found, and missed by 0.13 eV on average (10% of the gap), and by up to 0.67. DD-r²SCAN's missed by 0.13, HISS's by 0.18 and r²SCAN's by 0.28. Differences within a host missed by 0.14 eV, which is 90% of their mean size, though those over 0.2 eV had the right sign in 93% of pairs. The only three in oxides (Ga₂O₃ and ZnO) were all about 0.4 eV too shallow (34 to 71% of their depth). HSE06's gaps of GaN and AlN are 8% too narrow, and the other hybrids' 5 to 16% too wide. Oxides' gaps may be further off.", "relaxation_energies": "Missed. 20 were too large by 0.17 eV on average (53% of the measured mean), as an offset and not a factor, and the other hybrids' were larger still. In GaN about 0.07 eV of that comes from how the measured ones are defined. Changes within a host were good to 28%, and those over 0.1 eV had the right sign in 96% of pairs. Ten phonon energies were 37% too low, largely as they leave out the ions beyond the cell.", "light": "Missed. All 16 energies were too low, by 0.45 eV on average (17%; DD-r²SCAN's missed by 12% and HISS's by 11%) and by up to 1.3 in ZnO, though changes over 0.2 eV within a host all had the right sign. Ten widths in GaN were within 11% on average, but their order was unreliable.", "cross_sections": "Missed badly. 30 of 44 got a value. The 16 that release under three times their relaxation energy were off by a median factor of 10, and by up to 10⁵. The other 14 were off by a median factor of about 6,000, and by up to 10¹⁰ or more, nearly all too low, as were all 7 at attractive centres.", "barriers": "Missed. The cross-sections' own had a value for only 11, which missed by 0.02 eV on average, or as much as their size. Of the 16 classical barriers on the curves, 8 were under 0.1 eV, and the rest were 0.12 to 2.3 eV. So a high barrier or a small cross-section here doesn't show that the real capture is slow."}, "known_error": "A random sample, of 69 levels of 25 defects, was repeated in HSE06 in a cell about twice as large, at one k-point. In gaps over 2 eV the levels moved by 0.3% of the gap on average, the relaxation energies by 1.5% of their mean and the barriers by 5% of theirs. In narrower gaps those were 1.3%, 7% and 27%, the last mostly in a few cases. Cross-sections typically moved under twofold, but at worst by over 10⁵ (in Ge). By the later, fuller set of those repeats, about one in nine distances between the minima, and one in seven Huang–Rhys factors, moved by 10% or more. Searching 26 crossings in all coordinates changed their barriers by about 20% of their mean, and lowered 5 by over 0.1 eV. In a small cell, VASP's HSE06 repeated 172 sums of the two relaxation energies to 0.3% of their mean in the wider gaps, and to 0.5% in the narrower. In one more it ended in another electronic state, and was 55% higher. A barrier that rests on an extended curve is rough. Searching 61 defects again, with three times the random moves, found a lower state at 7 of their 183 stable charges (4%).", "definitions": "Q is the mass-weighted distance along the straight line from the higher charge's minimum (x = 0) to the lower's (x = 1). A charge's relaxation energy is its energy at the other's structure above its own minimum. Its phonon energy is from the cell's curvature along Q about that minimum, and its Huang–Rhys factor counts the phonons in its relaxation. A barrier on the curves is the least classical energy at which the two states meet, with the carrier at its band's edge. Tunnelling or a crossing off the line can make a real activation energy far lower, and a repulsive centre's field adds to it. Marcus's is (released − λ)²/4λ, for the mean relaxation energy λ, where the two are within twofold. A capture is inverted if it releases more than the final charge's relaxation energy. Light's energies are vertical ones, between the level and that band's edge. They're given where they lie in the gap and both charges keep the carrier on the defect, and don't show that it glows. A width is at half height, for a Gaussian. It takes one vibration along the line for all those in the cell, and so is narrower than they would give wherever soft and stiff ones both take part. A cross-section is for direct capture by many phonons alone, into one final structure, and is the coefficient over √(3kT/m), with the density-of-states mass. It leaves out capture through excited or hydrogen-like states, other vibrations, Auger capture and light, so a real one can be far larger. The carrier is taken to be in its band, though many oxides trap holes by themselves. A host's atom between the sites, with an empty site beside it, has sometimes just swung aside by about 1 Å, with its bonds whole. A small v is a vacancy.", "notes_with_values_in_HSE06_unless_they_name_another_method": ["Some of these results are doubtful; see the notes after them."], "band_gap_eV": {"HSE06": 2.86, "DD-r²SCAN": 3.99, "HISS": 4.05, "r²SCAN": 1.78}, "level_above_valence_band_eV": {"HSE06": 1.31, "DD-r²SCAN": 1.94, "HISS": 2.07, "r²SCAN": 0.36}, "distance_between_the_minima_u½Å": {"HSE06": 4.44, "DD-r²SCAN": 4.43, "HISS": 4.84, "r²SCAN": 4.12}, "longest_move_of_an_atom_Å": {"HSE06": 0.26, "DD-r²SCAN": 0.28, "HISS": 0.31, "r²SCAN": 0.23}, "part_of_each_relaxation_energy_from_ions_beyond_the_cell_eV": 0.28, "states": [{"charge": 5, "net_spin_μB": 1, "structure_in_HSE06": "One C lies between the sites, with 3 O at 1.27 to 1.29 Å. A 3-fold site of O is empty, 2.34 Å from the C. Of the host's other atoms, these have drawn apart: Sn–O from 2.07 to 2.76 Å.", "relaxation_energy_eV": {"HSE06": 1.0, "DD-r²SCAN": 1.09, "HISS": 1.22, "r²SCAN": 0.87}, "phonon_energy_meV": {"HSE06": 15, "DD-r²SCAN": 17, "HISS": 17, "r²SCAN": 15}, "Huang_Rhys_factor": {"HSE06": 50.0, "DD-r²SCAN": 50.0, "HISS": 57.0, "r²SCAN": 43.0}}, {"charge": 4, "net_spin_μB": 0, "structure_in_HSE06": "One C lies between the sites, with 3 O at 1.28 to 1.29 Å. A 3-fold site of O is empty, 2.44 Å from the C.", "relaxation_is_a_rough_one_from_an_extended_curve_in": "HSE06 and r²SCAN", "relaxation_energy_eV": {"HSE06": 0.69, "DD-r²SCAN": 0.77, "HISS": 0.87, "r²SCAN": 0.61}, "phonon_energy_meV": {"HSE06": 17, "DD-r²SCAN": 18, "HISS": 19, "r²SCAN": 16}, "Huang_Rhys_factor": {"HSE06": 28.0, "DD-r²SCAN": 31.0, "HISS": 35.0, "r²SCAN": 24.0}}], "electron_capture": {"reaction": "C_O(+5) + e⁻ → C_O(+4)", "centre": "attractive", "energy_released_eV": {"HSE06": 1.55, "DD-r²SCAN": 2.05, "HISS": 1.98, "r²SCAN": 1.41}, "barrier_rests_on_an_extended_curve_in": "HSE06, DD-r²SCAN, HISS and r²SCAN", "barrier_on_the_curves_eV": {"HSE06": "0.2 to 0.3, by where the extension begins", "DD-r²SCAN": "0.6 to 0.8, by where the extension begins", "HISS": "0.4 to 0.6, by where the extension begins", "r²SCAN": "0.2 to 0.3, by where the extension begins"}, "Marcus's_barrier_eV": {"HSE06": 0.15, "DD-r²SCAN": 0.33, "HISS": 0.21, "r²SCAN": 0.15}, "emitted_light_eV": {"DD-r²SCAN": 1.28, "HISS": 1.11}, "its_width_at_0_K_eV": {"DD-r²SCAN": 0.38, "HISS": 0.38}, "absorbed_light_that_frees_the_carrier_eV": {"HSE06": 2.55, "DD-r²SCAN": 3.14, "HISS": 3.2}, "no_cross_section": "The curves give none."}, "hole_capture": {"reaction": "C_O(+4) + h⁺ → C_O(+5)", "centre": "repulsive", "energy_released_eV": {"HSE06": 1.31, "DD-r²SCAN": 1.94, "HISS": 2.07, "r²SCAN": 0.36}, "barrier_on_the_curves_eV": {"HSE06": 0.02, "r²SCAN": 0.06}, "Marcus's_barrier_eV": {"HSE06": 0.06, "DD-r²SCAN": 0.27, "HISS": 0.25, "r²SCAN": 0.05}, "emitted_light_eV": {"HSE06": 0.31, "DD-r²SCAN": 0.85, "HISS": 0.85}, "its_width_at_0_K_eV": {"DD-r²SCAN": 0.47, "HISS": 0.48}, "absorbed_light_that_frees_the_carrier_eV": {"DD-r²SCAN": 2.71, "HISS": 2.94}, "doubts_on_the_cross_section": "In HSE06 the curves cross close to the minimum at which the coupling was taken, where a coupling that is linear in the move vanishes, so the cross-section may be off tenfold or more, mostly by being too small. A point charge overstates the repulsion of so heavy or weakly screened a carrier.", "direct_multiphonon_cross_section_at_300_K_cm²": {"HSE06": "under 1e-24", "DD-r²SCAN": "under 1e-24", "HISS": "under 1e-24", "r²SCAN": "under 1e-24"}, "in_HSE06": {"coupling_eV_per_u½Å": 0.0098, "coupling_taken_at": "C_O(+4)", "Sommerfeld_factor_at_300_K": 9.3e-11}}, "agreement_between_methods": {"the_level_lies": {"in the gap's lower half": "HSE06, DD-r²SCAN and r²SCAN", "in the gap's upper half": "HISS"}, "the_electron's_capture_is": {"inverted": "HSE06, DD-r²SCAN, HISS and r²SCAN"}, "the_hole's_capture_is": {"inverted": "HSE06, DD-r²SCAN and HISS", "not inverted": "r²SCAN"}, "range_of_λ_among_the_hybrids_as_percent_of_its_mean": 21}, "atoms_in_HSE06": {"orbital_that_takes_the_carrier": "By Löwdin's projections at x = 0.5 and one k-point, which can make like atoms differ, it has 16% on Sn3 (mostly p), 15% on Sn1 (mostly p), 10% on Sn2 (mostly p) and 6% on O4 (mostly p), and 12% on the half of the atoms that is furthest from the defect.", "bonds_and_near_distances_that_change_most_Å_from_+5_to_+4": ["Sn4–O2 2.440 → 2.320", "Sn3–O9 1.945 → 2.054", "Sn3–O2 2.296 → 2.394", "O8–Sn1 2.003 → 2.062", "O6–Sn5 2.218 → 2.161", "Sn3–O7 2.051 → 2.103"], "columns": "atom | place at x = 0, in Å from the defect's middle | move to x = 1, in Å | moments at x = 0 and 1, in μB | Bader charges likewise", "nearest_atoms": ["C1 | -0.90 -0.58 -0.47 | -0.06 -0.05 -0.06 | 0.02 0.00 | 2.38 2.37", "O1 | 0.15 -1.23 -0.76 | -0.06 -0.05 -0.07 | 0.02 0.00 | -1.30 -1.30", "O2 | -1.19 0.60 -0.86 | -0.10 -0.07 -0.10 | 0.01 0.00 | -1.31 -1.31", "O3 | -1.77 -1.22 0.24 | -0.03 -0.02 0.00 | 0.00 0.00 | -1.28 -1.28", "Sn1 | 1.87 -0.36 2.12 | -0.09 0.10 -0.08 | 0.18 0.00 | 2.35 2.22", "Sn2 | 2.10 -0.25 -1.23 | -0.07 0.07 0.06 | 0.11 0.00 | 2.46 2.37", "Sn3 | -0.58 2.28 0.58 | 0.20 -0.17 0.01 | 0.13 0.00 | 2.42 2.06", "O4 | 2.65 -1.23 0.42 | -0.01 -0.02 0.00 | 0.07 0.00 | -1.26 -1.27", "O5 | -2.08 -1.26 -2.64 | -0.05 -0.03 -0.03 | 0.00 0.00 | -1.29 -1.29", "Sn4 | -3.39 -0.36 -1.27 | -0.03 0.04 -0.01 | 0.01 0.00 | 2.57 2.58", "O6 | 0.35 2.83 -1.10 | 0.00 0.07 -0.06 | 0.03 0.00 | -1.26 -1.27", "O7 | -1.42 1.06 2.00 | -0.04 0.00 0.06 | 0.03 0.00 | -1.28 -1.29", "O8 | 2.72 -1.26 3.70 | -0.04 0.04 -0.06 | 0.00 0.00 | -1.31 -1.31", "O9 | -2.10 3.48 0.45 | 0.12 -0.10 0.00 | 0.00 0.00 | -1.30 -1.30", "Sn5 | 1.88 4.43 -1.13 | -0.01 -0.01 -0.01 | 0.01 0.00 | 2.64 2.64"]}, "curves_in_HSE06": {"columns": "x | Q in u½Å | the cell's energy in eV above its own minimum, of C_O(+5) | of C_O(+4). Brackets mark a point that the curve leaves out, as one charge's electrons are changing their state there or before it, and a dash one that wasn't obtained.", "points": ["-2.00 | -8.86 | 2.629 | (3.337)", "-1.60 | -7.09 | 1.489 | (2.181)", "-1.12 | -4.98 | 0.637 | (1.284)", "-0.47 | -2.09 | 0.110 | (0.646)", "0.00 | 0.00 | 0.000 | (0.375)", "0.25 | 1.11 | 0.038 | 0.246", "0.50 | 2.22 | 0.162 | 0.127", "0.75 | 3.33 | 0.386 | 0.037", "1.00 | 4.44 | 0.721 | 0.000", "1.50 | 6.67 | 1.759 | 0.205", "1.84 | 8.17 | 2.728 | 0.628", "2.21 | 9.81 | (3.897) | 1.420", "2.59 | 11.47 | – | 2.618"]}, "host_crystal": {"primitive_cell_Å": ["0.0000 0.0000 3.2007", "4.7596 0.0000 0.0000", "0.0000 4.7596 0.0000"], "supercell_matrix": [[-2, 2, -1], [2, -1, -2], [-2, -2, 1]], "nearest_image_Å": 12.4, "means_over_directions_in_r²SCAN": {"optical_permittivity": 4.12, "static_permittivity": 11.2, "mean_longitudinal_optical_phonon_meV": 79}, "masses_of_one_band_and_valley_in_HSE06": {"electron": {"density_of_states": 0.23, "harmonic_mean": 0.23}, "hole": {"density_of_states": 1.4, "harmonic_mean": 1.4}}}, "notes_on_the_results": {"notes_with_values_in_HSE06_unless_they_name_another_method": ["In C_O(+5), C has left its site.", "C_O(+5) is never the lowest charge (a negative U), by at least 0.29 eV: +6 and +3 are equal at 1.06 eV from the valence band's edge.", "The search for starts, in HSE06 or r²SCAN, met a state well under its own lowest C_O(+5), at this charge or another, in which the host had rearranged further or another defect had formed. That state wasn't taken as a start.", "This C_O(+4) lies 0.36 eV above the lowest that was found at that charge, and so is metastable. The level between the two charges' lowest states is at 0.94 eV from the valence band's edge.", "In C_O(+4), C has left its site.", "C_O(+4) is never the lowest charge (a negative U), by at least 0.17 eV: +6 and +3 are equal at 1.06 eV from the valence band's edge.", "The search for starts, in HSE06 or r²SCAN, met a state well under its own lowest C_O(+4), at this charge or another, in which the host had rearranged further or another defect had formed. That state wasn't taken as a start.", "In HSE06, DD-r²SCAN, HISS and r²SCAN the charge correction of C_O(+5) is large or fits poorly, so the level is less sure.", "In HSE06, DD-r²SCAN, HISS and r²SCAN the charge correction of C_O(+4) is large or fits poorly, so the level is less sure."]}, "run_times": ["HSE06 relaxation and search for lower electronic states in our DFT code, 4 runs (120 atoms): 20 to 43 s each on one H100.", "HSE06 in our DFT code: both charges' relaxations, the points of both curves, and the searches for lower electronic states (120 atoms): 128 s on one H100.", "HSE06 relaxation of the perfect supercell, and band edges in the primitive cell, in our DFT code (120 atoms): 16 s on one H200.", "HSE06 electron–phonon couplings with the band edges in our DFT code (120 atoms): 101 s on one H100.", "DD-r²SCAN in our DFT code: both charges' relaxations, the points of both curves, and the searches for lower electronic states (120 atoms): 174 s on one H100.", "DD-r²SCAN relaxation of the perfect supercell, and band edges in the primitive cell, in our DFT code (120 atoms): 12 s on one H200.", "HISS in our DFT code: both charges' relaxations, the points of both curves, and the searches for lower electronic states (120 atoms): 278 s on one H100.", "HISS relaxation of the perfect supercell, and band edges in the primitive cell, in our DFT code (120 atoms): 22 s on one H200.", "r²SCAN in our DFT code: both charges' relaxations, the points of both curves, and the searches for lower electronic states (120 atoms): 495 s on 32 vCPUs (Intel Xeon 6975P-C).", "r²SCAN relaxation of the perfect supercell, and band edges in the primitive cell, in our DFT code (120 atoms): 14 s on 32 vCPUs (Intel Xeon)."]}